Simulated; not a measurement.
{"formula": "RbNa(BF4)2", "space_group": "R-3m", "property": "band gap", "method": {"name": "HSE06, without phonons or spin–orbit coupling, but for the values that name the coupling", "program": "dft"}, "notes": ["Coordinates of k are in the reciprocal axes of the conventional cell."], "structure": {"cell": {"a": 5.295, "c": 18.954}, "sites": [["Rb", "3a", 0, 0, 0], ["Na", "3b", 0, 0, 0.5], ["B", "6c", 0, 0, 0.2272], ["F", "6c", 0, 0, 0.1537], ["F", "18h", 0.1443, 0.8557, 0.2521]], "relaxed_in": "r²SCAN", "starting_structure": "a calculated one, made by putting other elements into a structure from the Materials Project or the Crystallography Open Database and relaxing it with the learned potential PET-OMat"}, "values": {"band_gap_eV": 10.54, "gap_type": "indirect", "valence_top_at": "zone-boundary point k = (0.5, 0, 0.5)", "conduction_bottom_at": "Γ", "least_direct_gap_eV": 10.62, "least_direct_gap_at": "Γ", "band_gap_with_spin_orbit_eV": 10.54}, "ground_state": {"method": "r²SCAN", "program": "dft", "energy_above_hull_meV_per_atom": 0, "band_gap_eV": 9.14, "magnetic_order": "none"}, "notes_on_the_results": {"notes": ["Spin–orbit coupling doesn't change the gap in r²SCAN on this structure, and so is taken not to change HSE06's."], "on_the_method": {"known_error": "In our tests on 19 halides to which it gave over 6 eV, HSE06 was 2 eV narrower than the measured gap on average."}}, "run_times": {"this_property": ["HSE06 single point with band energies (12 atoms, 36 k-points, bands at 2 k-points): 12 s on 16 vCPUs (Intel Xeon).", "r²SCAN+SOC single point with band energies (12 atoms, 108 k-points, with a search for the band edges over many further k-points): 6 s on 16 vCPUs (Intel Xeon).", "Together these used 4.8 vCPU-minutes.", "Of these, the runs added for a study of the band edges with spin–orbit coupling (methods run: r²SCAN+SOC) used 96 vCPU-seconds.", "A calculation may also rest on runs that weren't added for it."]}}